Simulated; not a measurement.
{"formula": "Tl3Tb2ErSe6", "space_group": "C2/m", "property": "band gap", "method": {"name": "HSE06, without phonons or spin–orbit coupling, but for the values that name the coupling", "program": "our DFT code", "known_error": "In our tests on six semiconductors with 4f electrons in the core, HSE06's gap was narrower than the measured one, mostly an edge of absorption, by 0.35 eV on average and by up to 0.6."}, "notes": ["HSE06's band edges were sought on its k-mesh, at points where the ground state's bands lie at or near their edges, and where its own levels pointed to a narrower gap. So a place that symmetry doesn't fix is usually taken from those bands, and is only rough.", "Real 4f levels can lie within the gap, and absorb light below it.", "Coordinates of k are in the reciprocal axes of the conventional cell.", "The remaining notes are on the crystal's structure and ground state.", "Tb and Er are calculated as trivalent, with their 4f electrons held in the core, so those moments and levels are left out. Their PAW files are pslibrary's, regenerated with an added f projector that was set by agreement with VASP.", "The ground state's values with spin–orbit coupling are our DFT code's without it, plus the changes that VASP finds in r²SCAN, since our DFT code can't add it with our PAW files that hold 4f electrons in the core."], "values": {"band_gap_eV": 1.7, "gap_type": "indirect", "valence_top_at": "zone-boundary point k = (0, 0, 0.5)", "conduction_bottom_at": "near k = (0.55, 0.34, −0.44)", "least_direct_gap_eV": 2.21, "least_direct_gap_at": "zone-boundary point k = (0, 0, 0.5)", "band_gap_with_spin_orbit_eV": 1.62, "least_direct_gap_with_spin_orbit_eV": 1.98}, "structure": {"cell": {"a": 7.152, "b": 12.388, "c": 8.055, "beta": 107.22}, "sites": [["Tl", "2a", 0, 0, 0], ["Tl", "4g", 0, 0.3325, 0], ["Tb", "4h", 0, 0.1666, 0.5], ["Er", "2d", 0, 0.5, 0.5], ["Se", "4i", 0.239, 0, 0.7064], ["Se", "8j", 0.2335, 0.3351, 0.7055]], "relaxed_in": "r²SCAN+rVV10", "starting_structure": "a calculated one from the Alexandria database"}, "ground_state": {"method": "r²SCAN+rVV10", "program": "our DFT code", "energy_above_hull_meV_per_atom": 0, "band_gap_eV": 1.42, "band_gap_with_spin_orbit_eV": 1.34, "magnetic_order_without_4f_moments": "none"}, "notes_on_the_results": {"notes": ["The gap with spin–orbit coupling is HSE06's, less the 0.08 eV that the coupling takes from the gap in VASP's r²SCAN on this structure. That is only an estimate. The least direct gap with it is estimated in the same way. The coupling can't be added in our DFT code, since our PAW files with 4f electrons in the core are only scalar-relativistic."]}, "run_times": {"this_property": ["Our DFT code, HSE06 single point with band energies (12 atoms, 48 k-points, bands at 4 k-points): 3.9 min on 16 vCPUs (Intel Xeon)."]}}